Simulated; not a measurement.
{"formula": "Cu4HfTe4", "space_group": "I-42m", "property": "surface energy and band edges", "of": {"face": "(0 0 1)", "termination": "Cu, with 2 Te at 1.28 Å beneath it as cut"}, "method": {"name": "r²SCAN+rVV10 on a slab, with HSE06 for the band edges that are marked so", "program": "dft", "known_error": "In our tests on ten faces, ionisation energies were on average 0.4 eV off in HSE06 and 0.8 in r²SCAN, and up to 1.1 and 1.7 too low (MgO), and seven faces' affinities 0.3 and 0.4 eV off on average, and up to 0.9 and 1.2; the surface energy is untested."}, "notes": ["The cut breaks 11.2 Cu–Te (2.62 Å) bonds per nm², for the two new faces together.", "The slab is bare and stoichiometric. A learned potential (PET-OMat) chose its cut and starting positions, from which r²SCAN+rVV10 relaxed it, with its middle held. A reconstruction may have been missed.", "The values leave out spin–orbit coupling.", "The remaining notes are on the crystal's structure and ground state.", "r²SCAN+rVV10 puts Cu's and Ag's filled d levels too high, so such a compound's gap is typically 0.6 to 1.1 eV too narrow, and can close."], "values": {"surface_energy_J_per_m2": 0.6, "ionisation_energy_eV": 4.18, "electron_affinity_eV": 2.82, "ionisation_energy_hse06_eV": 4.54, "electron_affinity_hse06_eV": 2.52, "gap_at_face_eV": 1.37, "tensile_surface_stress_averaged_over_directions_N_per_m": 0.1, "outer_atoms_move_out_from_slab_middle_A": {"Cu": -0.24}}, "structure": {"cell": {"a": 5.973, "c": 12.214}, "sites": [["Cu", "4c", 0, 0.5, 0], ["Cu", "4e", 0, 0, 0.2327], ["Hf", "2a", 0, 0, 0], ["Te", "8i", 0.2357, 0.2357, 0.3721]], "relaxed_in": "r²SCAN+rVV10", "starting_structure": "a calculated one from the Alexandria database", "slab": {"atoms": 36, "thickness_A": 24.4, "surface_cell": {"a": 5.97, "b": 5.97, "gamma": 90.0}}}, "ground_state": {"method": "r²SCAN+rVV10", "program": "dft", "energy_above_hull_meV_per_atom": 54, "magnetic_order": "none"}, "run_times": {"this_property": ["The learned potential PET-OMat, first guess at the structure, which DFT may not use (9 atoms): 8 s on 4 vCPUs (Intel Xeon).", "The learned potential PET-OMat, screening and relaxations of candidate slabs, 3 runs (at most 128 atoms): from 32 s (1 face) to 5.7 min (12 faces) on 16 vCPUs (AMD EPYC), summing to 7.4 min.", "r²SCAN+rVV10 relaxation in a fixed cell, 2 runs (27 atoms, cell with vacuum): 37 s (9 k-points, 4 steps) and 97 s (6 k-points, 6 steps) on 4 vCPUs (AMD EPYC).", "r²SCAN+rVV10 relaxation in a fixed cell, 5 runs (cell with vacuum): from 15 s (36 atoms, 9 k-points, 2 steps) to 3.2 min (72 atoms, 6 k-points, 4 steps) on 16 vCPUs (Intel Xeon), summing to 9.4 min.", "r²SCAN+rVV10 relaxation in a fixed cell (54 atoms, 6 k-points, cell with vacuum, 5 steps): 6 s on one H100 GPU.", "r²SCAN+rVV10 single point, 11 runs: from 9 s (9 atoms, 4×4×4 k-mesh) to 3.5 min (9 atoms, 1,040 k-points) on 4 vCPUs (Intel Xeon), summing to 10 min.", "r²SCAN+rVV10 single point, 11 runs (cell with vacuum): from 26 s (54 atoms, 3 k-points) to 4.2 min (36 atoms, 80 k-points) on 16 vCPUs, summing to 18 min.", "r²SCAN+rVV10 single point (54 atoms, 6 k-points, cell with vacuum): 4 s on one H100 GPU.", "r²SCAN+rVV10 single point with band energies, 4 runs (cell with vacuum): from 65 s (36 atoms, 16 k-points, bands at 17 k-points) to 6.2 min (72 atoms, 6 k-points, bands at 17 k-points) on 16 vCPUs (Intel Xeon), summing to 16 min.", "r²SCAN+rVV10 single point with band energies, 2 runs (9 atoms, bands at 1 k-point): 9 s (32 k-points) and 11 s (75 k-points) on 4 vCPUs (Intel Xeon).", "HSE06 single point with band energies (9 atoms, 75 k-points, bands at 5 k-points): 54 s on 16 vCPUs (Intel Xeon).", "HSE06 single point, 4 runs (cell with vacuum): from 83 s (27 atoms, 9 k-points) to 6.6 min (54 atoms, 3 k-points) on 16 vCPUs (Intel Xeon), summing to 15 min.", "Together these used 19 vCPU-hours and 10 s of an H100.", "These runs were for 5 cuts of its faces together."]}}